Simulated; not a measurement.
{"formula": "In2V2O7", "space_group": "Fd-3m", "property": "magnetic ground state among collinear orders", "method": {"name": "r²SCAN+U (U = 1 eV on V)", "program": "dft", "known_error": "On oxides and halides with a U in our tests, it told rightly whether a magnet has a net moment or is an antiferromagnet in 158 of 184, missed measured ordered moments by 0.3 μB on average, and gave an order to 10 of 11 that really have none. Its competing phases and elements may have used one too. Put on one zero, their energies agreed within 0.13 meV per atom in nine of ten, but about one magnetic run in fifty ended in another state."}, "notes": ["The moments are spins alone, and a site's is that within a sphere whose radius is about 0.4 of its atom's shortest bond.", "A U can give moments to a compound with one d electron that really has none, as it does the metal SrVO₃, and VO₂, whose ions really pair."], "caution": "Some of these results are doubtful; see the notes after them.", "values": {"magnetic_order": "ferromagnetic", "kind_of_order_is_decided_in_this_method": true, "net_moment_μB_per_formula_unit": 2.0, "magnetisation_T": 0.2, "site_moments_μB": {"V": 0.82}, "list_of_orders": [{"order": "parallel spins", "energy_meV_per_magnetic_atom": 0}, {"order": "spins opposed in 1/3 of the V–V pairs at 3.48 Å and 2/3 at 6.03 Å", "energy_meV_per_magnetic_atom": 2.9}, {"order": "spins opposed in half of the V–V pairs at 3.48 Å and half at 6.03 Å", "energy_meV_per_magnetic_atom": 6.8}, {"order": "spins opposed in 2/3 of the V–V pairs at 3.48 Å and 1/3 at 6.03 Å", "energy_meV_per_magnetic_atom": 8.4}]}, "structure": {"origin_choice": 2, "cell": {"a": 9.844}, "sites": [["In", "16c", 0, 0, 0], ["V", "16d", 0.5, 0.5, 0.5], ["O", "8a", 0.125, 0.125, 0.125], ["O", "48f", 0.4177, 0.125, 0.125]], "relaxed_in": "r²SCAN+U (U = 1 eV on V)", "starting_structure": "a calculated one from the Alexandria database"}, "ground_state": {"method": "r²SCAN+U", "program": "dft", "energy_above_hull_meV_per_atom": 69}, "notes_on_the_results": {"notes": ["By their coarse meshes of k-points, the list's energies can be several meV off.", "This is the lowest state found from six collinear starts. The list's distances and energies, per V, are from rougher runs with fewer k-points, on the structure relaxed from parallel spins. With the full k-points, and relaxed only where that promised a gain, the best other state lies 2.9 meV per V higher. The list leaves out further states, from +9.4 up.", "The electrons with a U may settle in several states, and this is the lowest that a search found in this cell."]}}